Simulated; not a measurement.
{"formula": "PbSe2", "space_group": "Pa-3", "property": "point defect", "of": {"defect": "F on Se's site"}, "method": {"name": "HSE06 supercell at one k-point, with the atoms held where r²SCAN+rVV10 left them after a search in PBEsol, and corrected for its size", "program": "VASP 6.6.1, with our DFT code for the band gap and the permittivities, and pydefect 0.10.1 for the correction"}, "notes": ["Charges from +3 to −1 were calculated, in a supercell of 48 atoms whose images lie 12.4 Å apart. There, at one mean-value k-point, away from Γ, VASP relaxed twelve defect structures with PBEsol, and then, with r²SCAN+rVV10, the best at each charge that the defect held. A relaxation stops, often at its first step in the second functional, once it is predicted to gain under 4 meV more in the first or 8 meV in the second, and that gain is counted. One that runs out of steps may have up to 50 meV left. The size correction (after Kumagai and Oba) uses a static permittivity of 24.", "Only the nearest neighbours are listed, so longer bonds may be left out.", "The remaining notes are on the crystal's structure and ground state.", "The ground state's two gaps alone don't show whether spin–orbit coupling has inverted the bands.", "Without spin–orbit coupling, the gap in r²SCAN+rVV10 of a compound of Pb, Bi or Po can be far wider than the real one, as it is in PbTe and Bi₂Te₃.", "With spin–orbit coupling a gap in r²SCAN+rVV10 is usually too narrow, unless the bands are inverted, so it needn't be nearer the real one than the gap without."], "caution": "Some of these results are doubtful; see the notes after them.", "structure": {"cell": {"a": 7.179}, "sites": [["Pb", "4a", 0, 0, 0], ["Se", "8c", 0.4048, 0.4048, 0.4048]], "relaxed_in": "r²SCAN+rVV10", "starting_structure": "a calculated one from the Open Quantum Materials Database"}, "values": {"host_band_gap_eV": 0.92, "stable_charges": null, "transition_levels": [{"charges": "0/-1", "above_valence_band_eV": null, "below_conduction_band_eV": null}]}, "ground_state": {"method": "r²SCAN+rVV10", "program": "our DFT code", "energy_above_hull_meV_per_atom": 67, "magnetic_order": "none"}, "repeats": [{"of": "the study of a defect in HSE06", "report": ["Where the record gives no value, any figure that this repeat has for it isn't a value either.", "Our DFT code repeated one HSE06 run for each charge that counts, on the structure that was picked from VASP's runs, with its own PAW files. Counting from the valence-band top, it has (0/−1) shallow, under 0.01 eV from the valence-band top by a hydrogen-like model (shallow, under 0.01 eV from the valence-band top by a hydrogen-like model). VASP's values are in brackets. Any hydrogen-like estimate comes from our DFT code's own mass. The gap, the step from the supercell's k-point to the true valence-band top and the permittivity weren't repeated. Our DFT code's orbitals weren't examined, so VASP's runs decide which states count. A shallow level is a hydrogen-like estimate, and the search for a deeper state wasn't repeated.", "VASP finds no donor level, and the states that our DFT code repeated give none.", "The repeat doesn't remove any doubt that the notes give."], "run_times": {"this_calculation": ["Our DFT code, HSE06 single point, 2 runs (48 atoms, 1 k-point): 66 s and 82 s (charged cell) on 16 vCPUs (AMD EPYC).", "pydefect, finite-size charge corrections: 2 s on 4 vCPUs (AMD EPYC).", "Our DFT code, r²SCAN+rVV10 single point with band energies (12 atoms, 54 k-points, bands at 26 k-points): 20 s on 4 vCPUs (AMD EPYC).", "Together these used 41 vCPU-minutes."]}}], "notes_on_the_results": {"notes": ["VASP then ran HSE06 on two of the defect's structures and on the perfect cell, with the atoms held. Those are the states that were stable in r²SCAN or might become so, and the hybrid hasn't tested any other charge. The valence-band top is the perfect cell's highest level, moved by r²SCAN's step from its k-point to the true top, and the gap of 0.9 eV is HSE06's by our DFT code. These values leave out spin–orbit coupling, which narrows the ground state's gap by 0.44 eV.", "As the Fermi level rises through the gap, the defect's charge seems to go from 0 to −1. (0/−1) isn't settled, and came out shallow: no deeper state of its hole was found, and a hydrogen-like model with a calculated band mass of 0.27 free-electron masses binds it by under 0.01 eV. No positive state was found to be stable in the gap.", "Counting from the valence-band top, the study from r²SCAN+rVV10's energies, in the same gap, has (0/−1) shallow, under 0.01 eV from the valence-band top by a hydrogen-like model. Not all of that study's levels are settled.", "At a charge of −1, it has 3 Pb at 2.48 to 2.52 Å, where Se had 1 Se at 2.37 Å (of which 1 Se is now 3.46 Å away), and lies 1.2 Å off the site.", "In HSE06 some of the charge is in a band at a charge of 0, so that state is left out.", "These further numbers aren't settled. A state at a charge of 0 isn't counted, since some of the charge is in a band. If it is counted, then by HSE06's own states, at 0 and −1, (0/−1) lies 0.29 eV inside the valence band. The energy of so spread a hole depends on the cell. At its one k-point, the perfect crystal's highest filled level lies 0.39 eV below the valence-band top, and the hole gains up to 0.09 eV by exchange with itself.", "The study in r²SCAN has this doubt. By a count of its electrons it could be a donor, but no run at a positive charge gave a state that is counted. r²SCAN's valence band lies above HSE06's, and may cover a donor level. So any level near that band may be wrong, and a positive charge may be stable.", "The remaining notes are on the crystal's structure and ground state.", "Another structure of this formula, one from the Materials Project in space group I4/mcm, lies 37 meV per atom below the crystal."], "on_the_method": {"known_error": "Twenty donors' levels were 0.13 eV from measured ones on average, but the eight deeper than 0.1 eV were 0.3 off and the worst 1.2."}}, "run_times": {"this_property": ["Our DFT code, r²SCAN single point, 2 runs (12 atoms): 8 s (32 k-points) and 10 s (108 k-points) on 4 vCPUs (AMD EPYC).", "Our DFT code, r²SCAN single point with band energies, 3 runs (12 atoms, 54 k-points): from 10 s (bands at 7 k-points) to 17 s (bands at 36 k-points) on 4 vCPUs (AMD EPYC), summing to 40 s.", "Our DFT code, HSE06 single point with band energies (12 atoms, 54 k-points, bands at 2 k-points): 82 s on 16 vCPUs (AMD EPYC).", "Our DFT code, r²SCAN single point with band energies (12 atoms, 54 k-points, bands at 4 k-points): 8 s on 4 vCPUs (AMD EPYC).", "Our DFT code, r²SCAN DFPT Γ-point phonons, permittivity and Born charges with their ground state (12 atoms, 54 k-points, 6×6×6 k-mesh for the density and further k-points of its own for the field's response): 64 s on 16 vCPUs (AMD EPYC).", "pydefect, finite-size charge corrections, 12 runs: 2 to 3 s each on 4 vCPUs, summing to 28 s.", "Its runs, timed or not, include those on the perfect crystal, and the semilocal search for the defect's structures."]}}